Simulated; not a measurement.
{"material": "amorphous SiO₂/largely crystalline HfO₂ with an oxide layer of 50% Nd and 50% Sc, at 3.6×10¹⁴ cations/cm²", "family": "thinner and thicker dipole layers between amorphous silica and largely crystalline hafnia", "design": {"dopant": "Sc", "codopant": "Nd", "share": 50, "cations": 4}, "added_cations_1e14_per_cm2": {"Nd": 1.81, "Sc": 1.81}, "method": "Learned potentials made this structure. NEP89 quenched the two films, and PET-MAD relaxed them, and then, with every mass set to 25 u, melted the middle of the stack at 5000 K, held it at 3200 K for 4.5 ps, cooled it to 1400 K in 9 ps and then to 100 K, and relaxed it. r²SCAN in our DFT code at 500 eV (PAW, Γ point, dipole correction) then relaxed it for up to 12 steps, towards 0.12 eV/Å. Atoms tagged 0 stayed where the potentials put them, and those tagged 2 moved as one body. The undoped stacks' and crystalline oxides' values were calculated beforehand in our DFT code, with the same PAW files. A threshold shift is the vacuum step of a blank, which is the same stack with a layer of HfO₂, less this stack's. The learned potential is poor for open 4f shells, so it melted La in place of Nd, and only the DFT relaxation tells the two apart. There Nd is trivalent, with its 4f electrons held in the core, so their levels are left out of the gap. The blank's layer has as many cations as this one. What HSE06 adds to the blank is taken from a blank with eight. No cell was tested for whether bonds still join the silica to the hafnia.", "check_against_measurements": "At this dose the method failed its check. With La, Al and Y, mean shifts from the blank were 0.165 V off, where predicting no shift gives 0.166, though the three came out in the measured order. From the stack with no layer, which wasn't the check's zero, they were 0.05 V off. The measured values were interpolated or scaled from other doses, and the other elements and quantities are unchecked at this one. No measured shift was compared for Nd. Measured with Sc alone, in other stacks: −0.05 V for a whole film of its oxide, with fixed charge taken out (Adachi et al., ECS Transactions 11(4), 157, 2007).", "limits": "There is no silicon channel, gate metal or fixed charge, and the layer was put at the interface by hand. The potentials have no explicit long-range electrostatics. PET-MAD's energies favour large dipoles more than r²SCAN's do, so it probably exaggerates differences between layers. The slab's free faces can set its gap. The melt's height is fixed by an assumed volume for each oxide, which the added thickness mostly repeats.", "note": "This is one small glass. Its step scatters from glass to glass by 0.6 to 1.2 V, depending on the layer, so only the mean of many is a prediction. A state's shares are as our DFT code divides it among the atoms, and another division would give other shares.", "caution": "Some of these results are doubtful; see the notes after them.", "zero_of_the_shifts": "The blank only adds HfO₂ to HfO₂, which should shift nothing, yet its vacuum step lies 0.21 ± 0.05 V from that of the stack with no layer, for an unknown cause. So the zero of these shifts is unsure by about that much, and those from the blank were mostly more negative than the measured ones.", "threshold_shift_of_all_cells_V": {"mean": -0.239, "standard_error": 0.07, "cells": 127, "mean_from_the_stack_with_no_layer": -0.028}, "r2SCAN": {"vacuum_step_hafnia_less_silica_eV": -1.027, "slab_gap_eV": 4.057, "highest_filled_state_shares": {"O": 0.93, "Si": 0.07, "Hf": 0.0, "Nd": 0.0, "Sc": 0.0}, "lowest_empty_state_shares": {"O": 0.39, "Si": 0.0, "Hf": 0.61, "Nd": 0.0, "Sc": 0.0}, "threshold_shift_V": 0.266, "largest_force_left_eV_per_angstrom": 0.101, "dopants": {"Nd": {"effective_coordination_number": 5.26, "oxygen_bond_angstrom": 2.395, "share_of_its_oxygens_on_Si": 0.5, "share_of_its_oxygens_on_Hf": 0.75}, "Sc": {"effective_coordination_number": 4.19, "oxygen_bond_angstrom": 2.043, "share_of_its_oxygens_on_Si": 0.22, "share_of_its_oxygens_on_Hf": 0.78}}, "Si_O_Si_bridges": 43, "oxygens_on_one_Si": 9, "O_O_bonds": 0}, "structure_from_the_learned_potentials": {"cell_angstrom": [10.5, 10.5, 28.0], "elements": "O Si O O O Si Si Si Si O O Si O O Si O O Si O O O Si O O O O O Si Si Si O O O O O Si O Si O Si O O O Si Si O O O Si Si O O Si O Si O O O O O O Si O O Si O O O O O O Si Hf O O Hf O Hf O Hf O O Hf O Hf O O O O O Hf Hf Hf O O Hf O O O Hf O Hf O Hf O O O O Hf Hf Hf Hf O Hf O O O Hf O O O O O Hf O Hf O O O O Hf O O O O Hf O O O O O Hf O O Nd Sc Sc O Nd O O O O O", "tags": "0001011010000111101011011110001101000101110000011001111010000110010101112222112111222211111122212211222211112211122221122121221111122111212222111111111111", "positions_angstrom": [[9.705, 2.914, 5.404], [5.353, 4.503, 6.815], [2.316, 9.972, 5.929], [6.2, 3.698, 10.694], [0.91, 6.389, 7.745], [9.113, 6.811, 12.148], [5.218, 10.374, 11.855], [0.956, 6.766, 6.146], [1.562, 7.116, 11.764], [6.154, 0.969, 8.011], [7.594, 1.298, 5.842], [10.492, 2.656, 8.555], [0.578, 3.699, 7.459], [7.672, 8.826, 10.19], [4.963, 2.69, 10.972], [1.477, 7.239, 10.145], [9.502, 0.28, 14.619], [9.18, 1.547, 6.181], [5.159, 10.096, 10.252], [6.654, 5.392, 6.436], [1.243, 3.779, 11.772], [4.265, 9.404, 14.392], [1.204, 1.643, 8.932], [4.284, 7.796, 14.228], [8.997, 8.422, 12.416], [5.466, 1.528, 12.014], [9.112, 4.159, 12.177], [7.882, 5.614, 7.441], [3.874, 9.891, 6.466], [2.011, 6.292, 8.93], [0.18, 6.454, 12.428], [6.347, 6.348, 10.016], [5.508, 2.968, 6.298], [2.712, 5.929, 12.012], [10.183, 0.298, 5.831], [0.75, 9.684, 6.394], [4.953, 0.424, 5.763], [7.693, 7.272, 9.709], [9.308, 1.839, 7.779], [2.526, 4.517, 11.22], [2.149, 10.078, 10.447], [3.795, 3.596, 11.597], [0.666, 5.363, 5.322], [6.073, 1.426, 6.445], [3.725, 6.947, 6.628], [9.153, 5.271, 6.597], [5.13, 4.514, 8.436], [2.332, 4.846, 9.624], [10.251, 3.212, 11.602], [10.303, 4.247, 6.138], [4.221, 5.457, 6.17], [9.963, 3.128, 9.989], [1.498, 0.084, 9.18], [8.431, 0.376, 12.018], [6.323, 4.788, 9.521], [3.804, 10.355, 8.03], [10.295, 1.894, 12.544], [2.442, 7.147, 5.692], [4.506, 8.368, 6.391], [0.769, 9.697, 8.028], [0.193, 8.203, 5.928], [7.914, 9.388, 11.736], [3.116, 5.446, 15.199], [7.91, 7.113, 8.092], [4.909, 0.551, 8.979], [1.871, 8.294, 12.757], [7.689, 4.542, 8.662], [4.412, 1.957, 9.635], [3.37, 6.848, 8.224], [4.059, 10.138, 12.931], [8.889, 6.574, 10.545], [9.072, 1.158, 13.335], [0.876, 6.5, 22.239], [0.868, 2.497, 20.671], [0.876, 5.023, 20.855], [4.374, 1.246, 22.252], [7.886, 9.233, 17.006], [2.64, 10.163, 17.229], [2.626, 5.349, 22.671], [0.833, 2.158, 18.469], [2.862, 9.683, 15.203], [0.797, 8.806, 16.807], [6.124, 3.909, 21.145], [6.126, 0.097, 22.678], [0.873, 1.242, 22.251], [7.872, 10.276, 20.857], [9.35, 6.558, 18.092], [2.652, 3.599, 18.911], [1.206, 6.082, 17.313], [3.981, 5.9, 17.931], [5.973, 4.989, 17.428], [4.335, 2.218, 18.558], [7.875, 6.498, 22.242], [4.371, 7.746, 20.664], [0.874, 10.278, 20.85], [9.79, 4.797, 17.168], [2.623, 2.539, 22.626], [7.87, 2.499, 20.666], [2.611, 1.02, 18.848], [8.118, 4.41, 13.865], [6.127, 7.788, 22.619], [7.874, 1.247, 22.25], [4.375, 10.274, 20.862], [2.624, 3.907, 21.15], [9.694, 3.642, 18.969], [6.017, 3.632, 19.054], [6.093, 1.102, 18.802], [9.444, 4.928, 15.247], [6.124, 9.16, 21.147], [9.624, 9.163, 21.136], [6.071, 10.256, 17.181], [2.675, 4.658, 17.004], [9.433, 1.223, 18.168], [4.375, 6.493, 22.246], [2.618, 7.791, 22.616], [9.617, 2.543, 22.627], [7.87, 7.748, 20.657], [0.685, 7.688, 18.463], [6.075, 4.21, 14.02], [9.626, 5.354, 22.669], [4.374, 5.022, 20.856], [4.264, 0.951, 16.922], [9.625, 7.794, 22.606], [4.555, 7.642, 18.616], [4.371, 2.495, 20.666], [2.623, 9.16, 21.142], [0.92, 3.526, 16.938], [1.051, 0.857, 16.871], [6.117, 6.15, 15.878], [6.152, 9.007, 19.023], [7.923, 7.928, 18.53], [9.626, 0.099, 22.667], [6.125, 5.347, 22.67], [9.666, 8.928, 19.055], [4.44, 8.884, 17.129], [7.752, 2.341, 18.421], [2.62, 0.097, 22.67], [6.383, 6.543, 18.627], [7.874, 5.026, 20.854], [0.877, 7.748, 20.653], [6.121, 2.54, 22.62], [9.623, 3.911, 21.15], [5.573, 10.126, 15.069], [2.561, 8.632, 18.882], [1.812, 7.509, 14.81], [4.95, 5.919, 14.403], [9.739, 10.424, 16.534], [7.8, 4.036, 17.196], [5.731, 2.052, 14.8], [6.414, 9.414, 12.368], [4.519, 3.542, 16.852], [7.979, 2.279, 13.861], [7.118, 1.453, 16.573], [7.937, 6.238, 13.078]]}, "structure_after_r2SCAN": {"cell_angstrom": [10.5, 10.5, 28.0], "elements": "O Si O O O Si Si Si Si O O Si O O Si O O Si O O O Si O O O O O Si Si Si O O O O O Si O Si O Si O O O Si Si O O O Si Si O O Si O Si O O O O O O Si O O Si O O O O O O Si Hf O O Hf O Hf O Hf O O Hf O Hf O O O O O Hf Hf Hf O O Hf O O O Hf O Hf O Hf O O O O Hf Hf Hf Hf O Hf O O O Hf O O O O O Hf O Hf O O O O Hf O O O O Hf O O O O O Hf O O Nd Sc Sc O Nd O O O O O", "tags": "0001011010000111101011011110001101000101110000011001111010000110010101112222112111222211111122212211222211112211122221122121221111122111212222111111111111", "positions_angstrom": [[9.705, 2.914, 5.404], [5.353, 4.503, 6.815], [2.316, 9.972, 5.929], [6.194, 3.657, 10.689], [0.91, 6.389, 7.745], [9.062, 6.775, 12.124], [5.187, 10.333, 11.82], [0.956, 6.766, 6.146], [1.491, 7.094, 11.755], [6.154, 0.969, 8.011], [7.594, 1.298, 5.842], [10.492, 2.656, 8.555], [0.578, 3.699, 7.459], [7.632, 8.802, 10.165], [4.938, 2.673, 10.986], [1.447, 7.228, 10.136], [9.383, 0.205, 14.509], [9.18, 1.547, 6.181], [5.193, 10.081, 10.22], [6.654, 5.392, 6.436], [1.22, 3.748, 11.766], [4.141, 9.328, 14.258], [1.204, 1.643, 8.932], [4.155, 7.717, 14.133], [8.944, 8.386, 12.391], [5.392, 1.494, 12.04], [9.054, 4.14, 12.117], [7.882, 5.614, 7.441], [3.874, 9.891, 6.466], [2.011, 6.292, 8.93], [0.12, 6.395, 12.404], [6.338, 6.318, 10.027], [5.508, 2.968, 6.298], [2.663, 5.918, 12.005], [10.183, 0.298, 5.831], [0.75, 9.684, 6.394], [4.953, 0.424, 5.763], [7.674, 7.252, 9.7], [9.308, 1.839, 7.779], [2.491, 4.506, 11.209], [2.218, 10.084, 10.41], [3.777, 3.606, 11.58], [0.666, 5.363, 5.322], [6.073, 1.426, 6.445], [3.725, 6.947, 6.628], [9.153, 5.271, 6.597], [5.13, 4.514, 8.436], [2.317, 4.839, 9.613], [10.22, 3.202, 11.586], [10.303, 4.247, 6.138], [4.221, 5.457, 6.17], [9.949, 3.132, 9.973], [1.511, 0.084, 9.172], [8.399, 0.358, 11.907], [6.322, 4.761, 9.524], [3.804, 10.355, 8.03], [10.238, 1.884, 12.524], [2.442, 7.147, 5.692], [4.506, 8.368, 6.391], [0.769, 9.697, 8.028], [0.193, 8.203, 5.928], [7.878, 9.36, 11.7], [2.969, 5.372, 15.042], [7.91, 7.113, 8.092], [4.909, 0.551, 8.979], [1.743, 8.287, 12.734], [7.689, 4.542, 8.662], [4.398, 1.944, 9.644], [3.37, 6.848, 8.224], [3.962, 10.027, 12.789], [8.877, 6.555, 10.516], [8.992, 1.124, 13.251], [0.747, 6.362, 22.062], [0.739, 2.36, 20.494], [0.747, 4.886, 20.678], [4.245, 1.108, 22.075], [7.756, 9.122, 16.849], [2.527, 10.064, 17.092], [2.496, 5.212, 22.494], [0.707, 2.04, 18.303], [2.745, 9.61, 15.073], [0.684, 8.658, 16.622], [5.994, 3.772, 20.968], [5.997, -0.04, 22.501], [0.743, 1.105, 22.074], [7.743, 10.139, 20.68], [9.227, 6.455, 17.902], [2.533, 3.486, 18.731], [1.088, 5.951, 17.157], [3.857, 5.767, 17.762], [5.848, 4.875, 17.243], [4.215, 2.109, 18.388], [7.745, 6.361, 22.065], [4.242, 7.609, 20.487], [0.745, 10.14, 20.673], [9.685, 4.683, 17.015], [2.494, 2.402, 22.449], [7.74, 2.362, 20.489], [2.496, 0.908, 18.696], [7.966, 4.357, 13.746], [5.997, 7.651, 22.442], [7.744, 1.11, 22.073], [4.246, 10.136, 20.686], [2.495, 3.77, 20.973], [9.571, 3.524, 18.799], [5.878, 3.515, 18.873], [5.966, 0.975, 18.644], [9.307, 4.829, 15.118], [5.995, 9.023, 20.97], [9.494, 9.026, 20.959], [5.944, 10.132, 17.029], [2.555, 4.532, 16.821], [9.302, 1.106, 18.029], [4.246, 6.356, 22.07], [2.489, 7.654, 22.44], [9.487, 2.406, 22.451], [7.741, 7.611, 20.48], [0.556, 7.566, 18.287], [5.92, 4.101, 13.853], [9.496, 5.217, 22.492], [4.244, 4.885, 20.679], [4.147, 0.844, 16.768], [9.495, 7.657, 22.43], [4.431, 7.509, 18.445], [4.242, 2.358, 20.489], [2.494, 9.022, 20.965], [0.802, 3.396, 16.764], [0.911, 0.716, 16.745], [5.966, 6.027, 15.691], [6.02, 8.884, 18.846], [7.797, 7.806, 18.36], [9.496, -0.038, 22.49], [5.995, 5.21, 22.493], [9.544, 8.811, 18.871], [4.316, 8.756, 16.96], [7.624, 2.226, 18.253], [2.49, -0.04, 22.493], [6.261, 6.429, 18.431], [7.744, 4.889, 20.677], [0.747, 7.611, 20.476], [5.992, 2.403, 22.444], [9.493, 3.774, 20.974], [5.44, 10.071, 14.918], [2.434, 8.514, 18.71], [1.778, 7.448, 14.762], [4.791, 5.806, 14.216], [9.608, 10.284, 16.418], [7.677, 3.93, 17.039], [5.657, 1.969, 14.72], [6.393, 9.403, 12.361], [4.406, 3.415, 16.642], [7.874, 2.222, 13.765], [7.006, 1.343, 16.434], [7.844, 6.204, 13.004]]}, "notes_on_the_results": {"known_limit": "Where our DFT code holds a lanthanide's 4f shell in the core, it uses pslibrary's PAW files with an added f projector. That projector was set by agreement with VASP, so a repeat in VASP isn't wholly independent. "}, "run_times": ["melt and quench of 2 cells with the learned potential PET-MAD, 64 runs (154 atoms): 2,997 to 4,966 s each on 4 vCPUs (AMD EPYC, Intel Xeon).", "r²SCAN relaxation in our DFT code, 128 runs (154 atoms): 98 to 805 s each on 16 vCPUs (AMD EPYC, Intel Xeon).", "HSE06 single point in our DFT code, 4 runs (154 atoms): 372 to 585 s each on 16 vCPUs (AMD EPYC)."]}